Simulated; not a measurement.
{"material": "amorphous SiO₂/largely crystalline HfO₂ with an oxide layer of 75% Po and 25% La", "family": "dipole layers between amorphous silica and largely crystalline hafnia", "design": {"dopant": "La", "codopant": "Po", "share": 75}, "added_cations_1e14_per_cm2": {"La": 1.81, "Po": 5.44}, "method": "Learned potentials made this structure. NEP89 quenched the two films, and PET-MAD relaxed them, and then, with every mass set to 25 u, melted the middle of the stack at 5000 K, held it at 3200 K for 4.5 ps, cooled it to 1400 K in 9 ps and then to 100 K, and relaxed it. r²SCAN at 500 eV (PAW, Γ point, dipole correction) then relaxed it for up to 12 steps, towards 0.12 eV/Å. Atoms tagged 0 stayed where the potentials put them, and those tagged 2 moved as one body. The undoped stacks' and crystalline oxides' values were calculated beforehand in the DFT code, with the same PAW files. A threshold shift is the vacuum step of a blank, which is the same stack with a layer of HfO₂, less this stack's.", "check_against_measurements": "This method missed its check: for six elements, differences between mean shifts were 0.32 V off, where 0.25 was allowed and predicting no change gives 0.44. That supports a large change's direction, and not its size. The other quantities are unchecked. No measured shift was compared for Po.", "limits": "There is no silicon channel, gate metal or fixed charge, and the layer was put at the interface by hand. The potentials have no explicit long-range electrostatics. PET-MAD's energies favour large dipoles more than r²SCAN's do, so it probably exaggerates differences between layers. The slab's free faces can set its gap. The melt's height is fixed by an assumed volume for each oxide, which the added thickness mostly repeats.", "note": "This is one small glass. Its step scatters from glass to glass by 0.6 to 1.2 V, depending on the layer, so only the mean of many is a prediction. A state's shares are as the DFT code divides it among the atoms, and another division would give other shares.", "zero_of_the_shifts": "The blank only adds HfO₂ to HfO₂, which should shift nothing, yet its vacuum step lies 0.26 ± 0.05 V from that of the stack with no layer, for an unknown cause. So the zero of these shifts is unsure by about that much, and those from the blank were mostly more negative than the measured ones.", "threshold_shift_of_all_cells_V": {"mean": -0.697, "standard_error": 0.066, "cells": 127, "mean_from_the_stack_with_no_layer": -0.438}, "r2SCAN": {"vacuum_step_hafnia_less_silica_eV": -0.073, "slab_gap_eV": 2.177, "highest_filled_state_shares": {"O": 0.95, "Si": 0.0, "Hf": 0.05, "Po": 0.0, "La": 0.0}, "lowest_empty_state_shares": {"O": 0.45, "Si": 0.04, "Hf": 0.0, "Po": 0.51, "La": 0.0}, "threshold_shift_V": -1.222, "largest_force_left_eV_per_angstrom": 0.531, "dopants": {"La": {"effective_coordination_number": 6.45, "oxygen_bond_angstrom": 2.438, "share_of_its_oxygens_on_Si": 0.33, "share_of_its_oxygens_on_Hf": 0.67}, "Po": {"effective_coordination_number": 3.23, "oxygen_bond_angstrom": 2.052, "share_of_its_oxygens_on_Si": 0.74, "share_of_its_oxygens_on_Hf": 0.11}}, "Si_O_Si_bridges": 38, "oxygens_on_one_Si": 21, "O_O_bonds": 0}, "structure_from_the_learned_potentials": {"cell_angstrom": [10.5, 10.5, 30.0], "elements": "O O Si O O O O Si O O O Si O O O Si O Si Si O O O O O O O Si O Si Si O O O Si O O Si O Si O Si O O O O Si O O Si O Si O O O O Si O O Si O O Si Si O O Si Si O Si Si O O O O Hf O O O O O O O O O Hf Hf O Hf Hf O O Hf O Hf O O O Hf O Hf Hf O O O O O O Hf Hf O O O Hf Hf O O Hf O Hf O O Hf O O O Hf O O O O Hf Hf O Hf O O O Hf O O O O Hf Hf O Po La O Po O O O O O Po O La O O O Po O Po Po O O O", "tags": "10001001100001100100101100100110101011111001100111110011100001001111001122121112221222121112211211212121222122111212121122221221111222112111212111111111111111111111111", "positions_angstrom": [[6.39, 9.054, 10.133], [10.329, 9.98, 5.682], [3.38, 1.358, 6.385], [6.757, 5.049, 8.579], [0.72, 9.252, 10.143], [6.169, 8.656, 5.882], [4.841, 9.188, 8.064], [5.389, 0.024, 13.837], [9.234, 2.666, 17.264], [3.032, 5.545, 5.457], [8.821, 7.913, 5.758], [7.364, 7.682, 6.425], [7.902, 3.769, 6.61], [8.498, 7.667, 10.575], [3.404, 2.24, 10.843], [0.332, 0.782, 6.5], [10.494, 8.426, 7.79], [4.186, 2.058, 9.421], [10.331, 9.633, 8.879], [9.469, 2.91, 8.606], [9.346, 5.458, 11.38], [4.723, 3.605, 9.206], [5.588, 5.401, 10.822], [5.208, 0.8, 9.677], [10.488, 4.592, 6.902], [1.016, 7.548, 5.491], [0.318, 4.844, 10.986], [3.54, 8.05, 6.119], [9.413, 3.357, 7.045], [4.632, 8.313, 15.73], [2.832, 0.714, 15.965], [0.295, 0.471, 8.104], [10.483, 3.22, 11.227], [10.304, 8.426, 6.16], [4.572, 9.18, 14.356], [1.853, 0.997, 6.064], [0.815, 9.839, 11.699], [7.094, 6.562, 12.568], [3.211, 1.283, 12.162], [6.756, 1.857, 16.811], [1.83, 1.18, 14.82], [9.912, 2.078, 6.178], [6.963, 6.157, 6.121], [7.165, 3.225, 10.469], [0.82, 4.921, 9.42], [3.625, 4.202, 6.223], [1.872, 6.428, 7.622], [4.289, 6.914, 12.443], [7.745, 8.546, 9.458], [3.774, 9.081, 10.457], [6.086, 4.27, 9.805], [6.941, 10.191, 13.532], [3.558, 1.579, 7.992], [3.666, 2.724, 5.533], [2.722, 1.944, 13.582], [4.999, 9.678, 9.601], [5.187, 1.185, 14.952], [4.324, 0.111, 5.918], [2.386, 6.914, 6.138], [5.187, 4.408, 6.59], [7.48, 7.823, 8.024], [8.583, 6.786, 11.929], [4.714, 9.126, 6.463], [2.556, 3.998, 7.446], [9.422, 7.497, 13.159], [8.293, 1.661, 16.363], [5.595, 5.879, 12.371], [1.984, 0.402, 11.658], [6.7, 4.818, 6.967], [1.29, 4.928, 7.858], [9.861, 10.486, 11.973], [8.743, 9.836, 9.202], [6.383, 5.704, 24.479], [1.133, 8.458, 22.718], [3.18, 3.279, 19.332], [1.125, 5.731, 22.527], [7.69, 7.364, 17.518], [0.892, 9.304, 18.725], [9.909, 4.492, 20.882], [4.637, 8.46, 22.707], [4.636, 0.485, 22.522], [6.384, 0.454, 24.474], [9.788, 6.978, 19.916], [2.881, 5.706, 24.473], [9.886, 9.578, 23.016], [8.131, 1.741, 24.111], [2.804, 4.543, 20.889], [8.132, 6.99, 24.109], [1.152, 0.078, 20.35], [4.46, 4.928, 18.881], [3.492, 10.197, 18.432], [4.633, 1.743, 24.105], [4.632, 3.209, 22.716], [4.477, 0.422, 20.255], [6.363, 4.758, 20.874], [9.883, 8.143, 24.543], [5.439, 4.691, 13.398], [8.287, 0.318, 20.376], [6.381, 8.146, 24.53], [4.717, 6.2, 20.337], [4.633, 6.995, 24.1], [0.847, 2.392, 15.336], [6.381, 2.895, 24.54], [5.866, 0.281, 18.688], [1.129, 3.206, 22.716], [9.88, 5.701, 24.479], [8.139, 8.455, 22.718], [9.912, 8.05, 18.168], [9.878, 4.325, 23.009], [9.88, 2.893, 24.536], [6.663, 7.212, 20.128], [8.337, 4.745, 18.827], [8.1, 5.87, 20.443], [2.88, 4.326, 23.009], [2.447, 1.581, 20.062], [2.886, 8.145, 24.53], [2.738, 8.248, 18.428], [9.886, 0.453, 24.488], [9.641, 3.171, 19.248], [2.61, 4.711, 15.606], [2.88, 2.894, 24.536], [2.886, 9.578, 23.005], [8.139, 0.479, 22.531], [4.634, 5.73, 22.523], [4.666, 7.809, 18.948], [1.131, 1.742, 24.108], [2.887, 0.454, 24.472], [6.387, 9.888, 20.844], [4.821, 2.364, 20.125], [2.922, 9.655, 20.923], [4.652, 0.703, 16.966], [6.383, 4.326, 23.01], [8.129, 3.202, 22.716], [1.13, 6.992, 24.107], [4.132, 2.61, 17.501], [5.413, 6.899, 15.442], [8.13, 5.729, 22.527], [1.111, 5.772, 20.124], [1.1, 6.776, 18.184], [2.706, 7.0, 20.183], [1.128, 0.483, 22.527], [9.886, 9.719, 21.017], [6.39, 9.578, 23.005], [6.451, 8.775, 18.668], [8.414, 9.394, 18.904], [9.006, 10.4, 14.263], [4.651, 3.605, 15.185], [3.211, 8.012, 16.443], [8.952, 2.149, 10.413], [1.535, 8.444, 12.363], [6.591, 4.643, 16.362], [0.815, 0.034, 14.279], [7.916, 2.217, 19.898], [10.247, 5.275, 14.799], [0.536, 7.125, 14.43], [10.206, 1.346, 19.763], [6.364, 3.418, 18.602], [8.54, 1.864, 14.698], [8.778, 0.075, 16.38], [1.418, 5.605, 11.89], [0.83, 4.161, 16.274], [10.014, 7.838, 16.026], [2.792, 7.322, 11.111], [7.364, 6.355, 15.766], [1.139, 4.016, 18.884], [5.588, 9.202, 16.725], [4.603, 0.515, 12.477]]}, "structure_after_r2SCAN": {"cell_angstrom": [10.5, 10.5, 30.0], "elements": "O O Si O O O O Si O O O Si O O O Si O Si Si O O O O O O O Si O Si Si O O O Si O O Si O Si O Si O O O O Si O O Si O Si O O O O Si O O Si O O Si Si O O Si Si O Si Si O O O O Hf O O O O O O O O O Hf Hf O Hf Hf O O Hf O Hf O O O Hf O Hf Hf O O O O O O Hf Hf O O O Hf Hf O O Hf O Hf O O Hf O O O Hf O O O O Hf Hf O Hf O O O Hf O O O O Hf Hf O Po La O Po O O O O O Po O La O O O Po O Po Po O O O", "tags": "10001001100001100100101100100110101011111001100111110011100001001111001122121112221222121112211211212121222122111212121122221221111222112111212111111111111111111111111", "positions_angstrom": [[6.363, 9.114, 10.117], [10.329, 9.98, 5.682], [3.38, 1.358, 6.385], [6.757, 5.049, 8.579], [0.557, 9.195, 10.23], [6.169, 8.656, 5.882], [4.841, 9.188, 8.064], [5.053, -0.077, 13.571], [8.937, 2.652, 16.817], [3.032, 5.545, 5.457], [8.821, 7.913, 5.758], [7.364, 7.682, 6.425], [7.902, 3.769, 6.61], [8.451, 7.725, 10.5], [3.301, 2.353, 10.723], [0.332, 0.782, 6.5], [10.494, 8.426, 7.79], [4.178, 2.087, 9.39], [10.331, 9.633, 8.879], [9.469, 2.91, 8.606], [9.226, 5.483, 11.253], [4.723, 3.605, 9.206], [5.514, 5.504, 10.705], [5.19, 0.837, 9.665], [10.488, 4.592, 6.902], [1.016, 7.548, 5.491], [0.232, 4.888, 10.96], [3.54, 8.05, 6.119], [9.413, 3.357, 7.045], [4.324, 8.217, 15.387], [2.485, 0.44, 15.588], [0.295, 0.471, 8.104], [10.398, 3.277, 11.246], [10.304, 8.426, 6.16], [4.196, 9.109, 14.027], [1.853, 0.997, 6.064], [0.664, 9.981, 11.832], [7.002, 6.631, 12.469], [3.011, 1.312, 11.927], [6.44, 1.853, 16.411], [1.58, 1.051, 14.45], [9.912, 2.078, 6.178], [6.963, 6.157, 6.121], [7.115, 3.271, 10.518], [0.816, 4.926, 9.413], [3.625, 4.202, 6.223], [1.872, 6.428, 7.622], [4.157, 6.936, 12.314], [7.713, 8.628, 9.411], [3.697, 9.104, 10.363], [6.061, 4.304, 9.808], [6.609, 10.005, 13.305], [3.558, 1.579, 7.992], [3.666, 2.724, 5.533], [2.515, 1.933, 13.35], [4.96, 9.714, 9.589], [4.868, 1.092, 14.653], [4.324, 0.111, 5.918], [2.386, 6.914, 6.138], [5.187, 4.408, 6.59], [7.48, 7.823, 8.024], [8.495, 6.821, 11.823], [4.714, 9.126, 6.463], [2.556, 3.998, 7.446], [9.383, 7.55, 12.994], [7.959, 1.664, 15.959], [5.485, 5.95, 12.259], [1.785, 0.515, 11.308], [6.7, 4.818, 6.967], [1.29, 4.928, 7.858], [9.633, 10.682, 11.726], [8.712, 9.887, 9.088], [6.06, 5.593, 24.065], [0.81, 8.347, 22.304], [2.841, 3.174, 18.95], [0.801, 5.619, 22.113], [7.394, 7.292, 17.146], [0.61, 9.199, 18.365], [9.612, 4.377, 20.452], [4.313, 8.349, 22.292], [4.312, 0.374, 22.107], [6.06, 0.343, 24.06], [9.491, 6.883, 19.556], [2.557, 5.594, 24.058], [9.562, 9.467, 22.602], [7.808, 1.63, 23.697], [2.42, 4.416, 20.474], [7.808, 6.879, 23.694], [0.828, -0.003, 19.972], [4.121, 4.824, 18.512], [3.193, 10.076, 18.061], [4.31, 1.632, 23.691], [4.308, 3.097, 22.302], [4.153, 0.335, 19.896], [6.05, 4.672, 20.448], [9.559, 8.032, 24.129], [5.386, 4.708, 13.235], [7.983, 0.236, 19.983], [6.057, 8.034, 24.116], [4.44, 6.101, 19.95], [4.309, 6.884, 23.686], [0.523, 2.169, 14.985], [6.057, 2.784, 24.126], [5.551, 0.251, 18.308], [0.805, 3.095, 22.301], [9.556, 5.59, 24.065], [7.815, 8.344, 22.304], [9.613, 8.002, 17.847], [9.555, 4.214, 22.594], [9.556, 2.782, 24.122], [6.371, 7.12, 19.741], [8.027, 4.653, 18.415], [7.798, 5.774, 20.046], [2.556, 4.215, 22.594], [2.124, 1.48, 19.673], [2.563, 8.033, 24.115], [2.435, 8.132, 18.091], [9.563, 0.341, 24.073], [9.318, 3.071, 18.86], [2.219, 4.637, 15.16], [2.557, 2.783, 24.121], [2.562, 9.466, 22.59], [7.815, 0.368, 22.116], [4.31, 5.619, 22.109], [4.37, 7.682, 18.542], [0.808, 1.63, 23.693], [2.564, 0.342, 24.058], [6.072, 9.762, 20.405], [4.469, 2.278, 19.744], [2.593, 9.537, 20.493], [4.303, 0.598, 16.643], [6.059, 4.215, 22.596], [7.806, 3.09, 22.302], [0.806, 6.881, 23.693], [3.731, 2.512, 17.083], [5.187, 6.879, 15.021], [7.807, 5.618, 22.112], [0.804, 5.672, 19.742], [0.792, 6.67, 17.786], [2.403, 6.886, 19.808], [0.805, 0.372, 22.112], [9.562, 9.635, 20.599], [6.066, 9.466, 22.591], [6.133, 8.7, 18.328], [8.093, 9.318, 18.504], [8.575, 10.336, 13.946], [4.297, 3.544, 14.869], [2.9, 7.858, 16.064], [8.912, 2.204, 10.42], [1.543, 8.539, 12.352], [6.127, 4.611, 16.127], [0.673, -0.064, 13.605], [7.635, 2.153, 19.552], [9.914, 5.319, 14.667], [0.402, 7.05, 14.328], [9.88, 1.206, 19.225], [6.026, 3.309, 18.284], [8.18, 1.812, 14.265], [8.439, 0.075, 16.008], [1.277, 5.701, 11.87], [0.518, 3.97, 15.915], [9.817, 7.971, 15.719], [2.631, 7.456, 11.026], [7.028, 6.194, 15.474], [0.821, 3.915, 18.413], [5.268, 9.127, 16.365], [4.369, 0.479, 12.202]]}, "run_times": ["melt and quench of 2 cells with the learned potential PET-MAD, 64 runs (167 atoms): 2,121 to 5,614 s each on 4 vCPUs (AMD EPYC, Intel Xeon).", "r²SCAN relaxation, 128 runs (167 atoms): 525 to 2,650 s each on 16 vCPUs (AMD EPYC, Intel Xeon).", "HSE06 single point, 4 runs (167 atoms): 605 to 1,013 s each on 16 vCPUs (AMD EPYC)."]}